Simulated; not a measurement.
{"formula": "BaEr2O4", "space_group": "Pnma", "property": "orbital make-up of the electronic states", "method": {"name": "r²SCAN, with Löwdin's projections of the states", "program": "our DFT code", "known_error": "In our tests on 61 crystals, our DFT code and VASP agreed within 0.05 eV on a centre and 1 point on a share nine times in ten, but another choice of orbitals often changes a share by 10 to 60% of itself, and typically moves a centre by 0.1 eV, or by 0.3 for an early metal's d and 0.7 for a metal's p."}, "notes": ["Our DFT code projects the states on free atoms' orbitals, made orthogonal by Löwdin's method, and our own script averages over energy, so counts and shares are approximate.", "A shell's centre is the mean energy of the middle 80% of its filled states, over all its element's atoms, and its marks are the means around their 10% and 90% points. Its count includes its share of the bonds, so a formally empty shell has one too.", "What a shell has below the lowest energy that is counted, as in the 2s bands of N, O and F, is left out, so its count can be short.", "Energies are from the valence-band top, and states are counted down to −12 eV, or −17 for Ba 5p. A shell may have gaps between its marks, so its centre is a mean and needn't be a level. Weight in a distant band can pull a mark far out, and the centre too.", "The shares of the highest filled and the lowest empty state are means over any states that are degenerate with them. Those within 0.3 eV can differ, since a flatter band nearby can outweigh that state.", "The rest of the states lies in shells that aren't named, such as most elements' outer s, or in no orbital, as between the atoms. Most metals' empty p shells aren't projected on, so their neighbours' counts and shares take in part of that weight.", "The empty d shell of Ba is projected on for the shares, and not for the counts.", "The d shells of Ba and Er are wide enough to take in part of the neighbours' states, so their weight in the filled states can be too high.", "These states are calculated without spin–orbit coupling, which would split Ba 5p.", "The remaining notes are on the crystal's structure and ground state.", "Er is calculated as trivalent, with its 4f electrons held in the core, so their moment and levels are left out. Its PAW file is pslibrary's, regenerated with an added f projector that was set by agreement with VASP.", "The gap in r²SCAN is usually too narrow, but the 4f levels that are left out, above all Pr's and Tb's, can really lie inside a wide gap, and make the real one narrower still."], "caution": "The crystal's structure or ground state is in some doubt; see the notes after the results.", "values": {"filled_shells": {"Ba 5p": {"electrons_per_atom": 5.9, "centre_eV": -10.62, "lower_mark_eV": -11.3, "upper_mark_eV": -9.1}, "Er 5d": {"electrons_per_atom": 1.3, "centre_eV": -1.97, "lower_mark_eV": -3.4, "upper_mark_eV": -0.9}, "O 2p": {"electrons_per_atom": 5.1, "centre_eV": -1.36, "lower_mark_eV": -2.5, "upper_mark_eV": -0.4}}, "shares_within_0.3_eV_of_the_valence_band_top_percent": {"O 2p": 94, "Er 5d": 2, "Ba 5d": 2, "the rest": 3}, "shares_within_0.3_eV_of_the_conduction_band_bottom_percent": {"Ba 5d": 59, "Er 5d": 31, "O 2p": 5, "the rest": 5}, "shares_of_the_highest_filled_state_percent": {"O 2p": 96, "Er 5d": 1, "the rest": 3}, "shares_of_the_lowest_empty_state_percent": {"Ba 5d": 59, "Er 5d": 31, "O 2p": 4, "the rest": 5}}, "structure": {"cell": {"a": 10.34, "b": 3.412, "c": 12.002}, "sites": [["Ba", "4c", 0.2467, 0.25, 0.1495], ["Er", "4c", 0.073, 0.25, 0.3892], ["Er", "4c", 0.078, 0.25, 0.8916], ["O", "4c", 0.0698, 0.25, 0.574], ["O", "4c", 0.2906, 0.25, 0.8437], ["O", "4c", 0.3857, 0.25, 0.5179], ["O", "4c", 0.4811, 0.25, 0.2828]], "relaxed_in": "r²SCAN", "starting_structure": "a calculated one from the Materials Project"}, "ground_state": {"method": "r²SCAN", "program": "our DFT code", "energy_above_hull_meV_per_atom": 0, "magnetic_order_without_4f_moments": "none"}, "notes_on_the_results": {"notes": ["The highest energy at which Ba 5p holds most of the states is −9.76 eV, and the next band begins 6.60 eV above that.", "The remaining notes are on the crystal's structure and ground state.", "Learned potentials relaxed some other structures of this formula and put them higher, and DFT didn't calculate them, so one may still be lower."]}, "run_times": {"this_property": ["Our DFT code, r²SCAN single point with density of states, 2 runs (28 atoms, 72 k-points, 480-point k-mesh for the density of states): 61 to 72 s each on 16 vCPUs (AMD EPYC).", "Of these, the runs added for the analysis of the shells (methods run: r²SCAN) used 19 vCPU-minutes.", "Of these, the runs added for the analysis of the band edges (methods run: r²SCAN) used 16 vCPU-minutes.", "A calculation may also rest on runs that weren't added for it."]}}